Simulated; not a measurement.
{"formula": "GdAlO3", "space_group": "Pm-3m", "property": "relaxed structure and formation energy", "method": {"name": "r²SCAN", "program": "dft", "known_error": "On oxides and halides in our tests, it missed measured formation enthalpies by 0.07 eV per atom and volumes by 1% on average. Its competing phases and elements may have used one too. Put on one zero, their energies agreed within 0.13 meV per atom in nine of ten, but about one magnetic run in fifty ended in another state."}, "notes": ["A learned potential took the relaxation's first steps, and DFT finished it. No distortion of lower symmetry was looked for, except any that an order of spins or orbitals brings, so the crystal may be unstable against one.", "The hull is built from a list of measured and predicted phases of these elements, in the same method. Most of those were relaxed by a learned potential and then loosely by DFT, which in a few left the potential's cell as it was.", "The formation energy is relative to ferromagnetic hcp Gd, fcc Al and O₂ molecules.", "Its gap is called direct or indirect in the zone of the magnetic cell, which is twice as large as the crystal's primitive cell and folds its bands.", "The gap in r²SCAN is typically 20 to 30% too narrow, by our tests.", "r²SCAN can choose the wrong magnetic order, or give one to a crystal that really has none."], "structure": {"cell": {"a": 3.705}, "sites": [["Gd", "1a", 0, 0, 0], ["Al", "1b", 0.5, 0.5, 0.5], ["O", "3c", 0, 0.5, 0.5]], "relaxed_in": "r²SCAN", "before_relaxation": {"source": "a calculated one from the Materials Project", "space_group": "Pm-3m", "cell": {"a": 3.735}, "sites": [["Gd", "1a", 0, 0, 0], ["Al", "1b", 0.5, 0.5, 0.5], ["O", "3c", 0, 0.5, 0.5]]}}, "values": {"formation_energy_eV_per_atom": -3.509, "energy_above_hull_meV_per_atom": 70, "cohesive_energy_eV_per_atom": 6.74, "band_gap_eV": 3.42, "gap_is_direct": false, "least_direct_gap_eV": 3.48, "density_g_per_cm3": 7.58, "volume_Å3_per_atom": 10.17, "magnetic_order": "antiferromagnetic", "kind_of_order_is_decided_in_this_method": true, "net_moment_μB_per_formula_unit": 0.0, "dimensions_of_bonding": 3, "is_polar": false, "nearest_neighbours_Å": {"Al–O": 1.85, "Gd–O": 2.62}, "neighbours": {"Gd": "12 O at 2.62 Å [GdO₁₂ cuboctahedron]", "Al": "6 O at 1.85 Å [AlO₆ octahedron]", "O": "2 Al at 1.85 Å (180° apart) and 4 Gd at 2.62 Å"}, "shortest_distances_of_other_pairs_Å": {"Gd–Al": 3.21, "Gd–Gd": 3.7, "Al–Al": 3.7}, "lowest_mixture_of_other_formulas": [{"formula": "Gd3Al5O12", "space_group": "Ia-3d", "share_of_atoms": 0.8, "formation_energy_eV_per_atom": -3.519, "structure_is_from": "the Materials Project"}, {"formula": "Gd2O3", "space_group": "Ia-3", "share_of_atoms": 0.2, "formation_energy_eV_per_atom": -3.722, "structure_is_from": "the Materials Project"}], "energy_above_that_mixture_meV_per_atom": 50}, "measured": ["Measured on GdAlO3 (perovskite, Pnma): density 7.4 g/cm³ (theoretical full density).", "Measured on GdAlO3 (perovskite, Pnma): formation enthalpy -1785 kJ/mol (298 K).", "Measured on GdAlO3 (Pnma): optical gap 7.08 eV (host exciton energy).", "Measured on GdAlO3 (Pnma): volume 10.38 Å³/atom (295 K, diffraction)."], "notes_on_the_results": {"notes": ["Through its 12 O, Gd shares faces with 6 Gd and 8 Al, and corners with 12 Gd. Through its 6 O, Al shares faces with 8 Gd, and corners with 6 Al (Al–O–Al 180°).", "The crystal lies 70 meV per atom above another structure of this formula, a measured one (COD 2014561) in space group Pnma. That structure has a formation energy of −3.579 eV per atom and 10.4 Å³ per atom, and is listed with 20 atoms in its primitive cell. On its own mesh of k-points, that structure's gap is 4.8 eV in r²SCAN (a full calculation may find another magnetic order, and a gap that differs by about 1 eV)."]}, "run_times": {"relaxation_and_ground_state": ["The learned potential PET-OMat, first guess at the structure, which DFT may not use (5 atoms): 8 s on 4 vCPUs (Intel Xeon).", "r²SCAN single point, 7 runs (spin-polarised): from 6 s (5 atoms, 256 k-points, light settings) to 7 s (10 atoms, 7×7×7 k-mesh) on 4 vCPUs (AMD EPYC), summing to 46 s.", "r²SCAN relaxation (5 atoms, 256 k-points, spin-polarised, 4 steps): 9 s on 4 vCPUs (AMD EPYC).", "r²SCAN single point with band energies, 2 runs (10 atoms, 7×7×7 k-mesh, spin-polarised): 11 s (bands at 17 k-points) and 12 s (bands at 30 k-points) on 4 vCPUs (AMD EPYC).", "Together these used 5.7 vCPU-minutes."]}}